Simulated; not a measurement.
{"formula": "RbTl2InCl4", "space_group": "P2/m", "property": "orbital make-up of the electronic states", "method": {"name": "r²SCAN+rVV10, with Löwdin's projections of the states", "program": "our DFT code", "known_error": "In our tests on 61 crystals, our DFT code and VASP agreed within 0.05 eV on a centre and 1 point on a share nine times in ten, but another choice of orbitals often changes a share by 10 to 60% of itself, and typically moves a centre by 0.1 eV, or by 0.3 for an early metal's d and 0.7 for a metal's p."}, "notes": ["Our DFT code projects the states on free atoms' orbitals, made orthogonal by Löwdin's method, and our own script averages over energy, so counts and shares are approximate.", "A shell's centre is the mean energy of the middle 80% of its filled states, over all its element's atoms, and its marks are the means around their 10% and 90% points. Its count includes its share of the bonds, so a formally empty shell has one too.", "Energies are from the valence-band top, and states are counted down to −17 eV. A shell may have gaps between its marks, so its centre is a mean and needn't be a level. Weight in a distant band can pull a mark far out, and the centre too.", "The shares of the highest filled and the lowest empty state are means over any states that are degenerate with them. Those within 0.3 eV can differ, since a flatter band nearby can outweigh that state.", "The rest of the states lies in shells that aren't named, such as most elements' outer s, or in no orbital, as between the atoms. Most metals' empty p shells aren't projected on, so their neighbours' counts and shares take in part of that weight.", "These states are calculated without spin–orbit coupling, which would split In 5p, Rb 4p and Tl 6p.", "The remaining notes are on the crystal's structure and ground state.", "Without spin–orbit coupling, the gap in r²SCAN+rVV10 of a halide of Tl or Pb is typically about 10% too narrow.", "With spin–orbit coupling a gap in r²SCAN+rVV10 is usually too narrow, so it needn't be nearer the real one than the gap without."], "structure": {"cell": {"a": 7.829, "b": 4.527, "c": 7.831, "beta": 109.47}, "sites": [["Rb", "1a", 0, 0, 0], ["Tl", "1e", 0.5, 0.5, 0], ["Tl", "1g", 0.5, 0, 0.5], ["In", "1f", 0, 0.5, 0.5], ["Cl", "2m", 0.2495, 0, 0.7478], ["Cl", "2n", 0.2515, 0.5, 0.2532]], "relaxed_in": "r²SCAN+rVV10", "starting_structure": "a calculated one from the Alexandria database"}, "values": {"filled_shells": {"Rb 4p": {"electrons_per_atom": 6.0, "centre_eV": -10.23, "lower_mark_eV": -10.3, "upper_mark_eV": -10.2}, "Tl 6s": {"electrons_per_atom": 1.9, "centre_eV": -4.13, "lower_mark_eV": -5.3, "upper_mark_eV": -1.3}, "Tl 6p": {"electrons_per_atom": 0.7, "centre_eV": null, "lower_mark_eV": null, "upper_mark_eV": -2.3}, "In 5s": {"electrons_per_atom": 1.9, "centre_eV": -2.48, "lower_mark_eV": -4.6, "upper_mark_eV": -0.5}, "In 5p": {"electrons_per_atom": 0.8, "centre_eV": null, "lower_mark_eV": null, "upper_mark_eV": -2.2}, "Cl 3p": {"electrons_per_atom": 5.5, "centre_eV": -2.75, "lower_mark_eV": -4.1, "upper_mark_eV": -1.6}}, "shares_within_0.3_eV_of_the_valence_band_top_percent": {"Cl 3p": 48, "In 5s": 36, "Tl 6s": 11, "Tl 6p": 2, "In 5p": 1, "the rest": 1}, "shares_within_0.3_eV_of_the_conduction_band_bottom_percent": {"Tl 6p": 45, "In 5p": 37, "Cl 3p": 3, "the rest": 14}, "shares_of_the_highest_filled_state_percent": {"Cl 3p": 51, "In 5s": 37, "Tl 6s": 12, "the rest": 1}, "shares_of_the_lowest_empty_state_percent": {"Tl 6p": 46, "In 5p": 39, "Cl 3p": 1, "the rest": 14}}, "ground_state": {"method": "r²SCAN+rVV10", "program": "our DFT code", "energy_above_hull_meV_per_atom": 71, "magnetic_order": "none"}, "notes_on_the_results": {"notes": ["Part of Tl 6p lies far down, among the s bands, which pull its lower mark down to −15.0 eV, and can pull its centre too, which comes out at −5.19 eV, so neither is given as a value.", "Part of In 5p lies far down, among the s bands, which pull its lower mark down to −15.0 eV, and can pull its centre too, which comes out at −4.97 eV, so neither is given as a value.", "The highest energy at which Rb 4p holds most of the states is −10.14 eV, and the next band begins 4.60 eV above that."]}, "run_times": {"this_property": ["Our DFT code, r²SCAN+rVV10 single point with density of states (8 atoms, 96 k-points, 768-point k-mesh for the density of states): 42 s on 16 vCPUs (Intel Xeon)."]}}